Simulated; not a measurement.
{"material": "amorphous Si₃₃Se₆₇", "nominal_atomic_percent": {"Se": 67.0, "Si": 33.0}, "how_its_cells_were_made": "A learned potential (a NEP) cooled 6 melts of about 100 atoms (starting temperature 1200 K) at 0.7 K/ps, under 0.3 GPa, and another, PET-MAD, annealed them. VASP, in r²SCAN+rVV10 without spin, then relaxed each glass's atoms and volume at 0 K. The melts were cooled under a load, which was chosen to bring six trial glasses near their measured densities. So fast a quench leaves more disorder than a real glass has, and the composition may really crystallise or unmix.", "cells": 6, "density": {"method": "The volume that VASP's r²SCAN+rVV10 gave after the learned potential's quench.", "known_error": "It was about 4% under the measured density in 32 chalcogenide glasses and films.", "g_per_cm3": 3.25}, "thermal_conductivity": {"method": "Calculated by the harmonic theory of Allen and Feldman, in r²SCAN+rVV10 without spin, by our plane-wave PAW DFT code. That relaxed each cell's atoms again at its volume, to 0.003 eV/Å, and found its force constants by perturbation theory, at 300 eV and Γ. They were interpolated to 4×4×4 wavevectors, with the long-ranged forces of the Born charges. A mode's diffusivity sums its couplings to the others by the heat flux, and we gave that sum's delta function a Gaussian's standard deviation of 0.49 to 0.52 meV, which is four spacings of the lower half of the modes. The modes have Bose–Einstein statistics, and the structure is frozen at every temperature. Anharmonicity, the long free paths of sound waves, any electrons' heat and a film's interfaces are left out.", "known_error": "It usually reads low, and it failed its check on changes. For about 35 chalcogenide glasses and films at room temperature, it gave a median of about 0.75 of the measured value, and 0.6 to 1.15 for eight in ten. Most bulk selenides read about 0.7, as did Ge₂Sb₂Te₅, the best-measured film, while one laboratory's films and two Te-rich glasses mostly read high. It followed the changes among bulk Ge–Ga–Se glasses, but among like tellurides it did worse than assuming none. Other temperatures are unchecked, and many such glasses soften or crystallise below 600 K.", "numerical_tests": "In tests on about ten chalcogenide cells, another k-point moved the value at 300 K by up to 4%, and the recommended 500 eV by about 1% at most. Leaving out the Born charges' forces lowered it by 2 to 6%. VASP's force constants, with our own sum, gave 7% more in one cell. Twice the atoms moved GeSe₂'s by −1 ± 3%.", "cautions": ["Some of these results are doubtful; see the notes after them."], "at_300_k_w_per_m_k": 0.17, "its_standard_error_over_the_cells": 0.003, "by_cell_at_300_k_w_per_m_k": {"1": 0.174, "2": 0.175, "3": 0.163, "4": 0.169, "5": 0.177, "6": 0.161}, "thermal_diffusivity_at_300_k_mm2_per_s": 0.147, "by_temperature_w_per_m_k": {"100 K": 0.129, "150 K": 0.147, "200 K": 0.158, "250 K": 0.165, "300 K": 0.17, "400 K": 0.175, "500 K": 0.178, "600 K": 0.18}, "notes_on_the_results": {"cautions": ["In cell 4, halving or doubling the Gaussian changes the value at 300 K by 10%."]}}, "minimum_thermal_conductivity": {"method": "Cahill and Pohl's formula, for comparison, with the speeds of sound from Voigt's averages of VASP's r²SCAN+rVV10 elastic constants. For those a learned potential proposed how the ions follow a strain.", "known_error": "It reads high. For about 35 chalcogenides, the value at 300 K was a median 1.3 times the measured one, and 1.1 to 2.1 for eight in ten. Such cells' Young's moduli average about 14% under the measured ones, so the speeds are probably a little low.", "longitudinal_and_transverse_speeds_km_per_s": [2.24, 1.19], "at_300_k_w_per_m_k": 0.25, "at_high_temperature_w_per_m_k": 0.26}, "thermodynamics": {"method": "Our harmonic sums over the same r²SCAN+rVV10 modes of our DFT code, at constant volume.", "known_error": "They weren't checked against measurements. They leave out anharmonicity, expansion, the glass transition and the configurational entropy.", "heat_capacity_j_per_g_k": {"100 K": 0.224, "150 K": 0.279, "200 K": 0.316, "250 K": 0.34, "300 K": 0.356, "400 K": 0.374, "500 K": 0.383, "600 K": 0.388}, "vibrational_entropy_at_300_k_j_per_k_and_mole_of_atoms": 34.6, "zero_point_energy_mev_per_atom": 39.8}, "vibrations": {"method": "Our sums over the same harmonic r²SCAN+rVV10 modes and Allen–Feldman diffusivities of our DFT code, with the cells pooled. A participation ratio is 1 where all atoms share a mode's energy equally.", "known_error": "They weren't checked against measurements. In four cells of various glasses, VASP's wavenumbers agreed within about 5 cm⁻¹ (root mean square). So small a cell describes the lowest band poorly, and overstates a localised mode's participation ratio.", "columns": ["per cent of the modes", "their mean diffusivity in mm²/s", "per cent of the conductivity at 300 K", "their mean participation ratio at Γ", "per cent of the infrared intensity at Γ, by the Born charges of every cell"], "by_wavenumber_per_cm": {"0 to 50": [12.5, 0.34, 32.4, 0.36, 0.1], "50 to 100": [19.0, 0.179, 25.8, 0.36, 0.5], "100 to 150": [18.0, 0.127, 17.1, 0.38, 1.0], "150 to 200": [6.9, 0.101, 5.1, 0.24, 0.4], "200 to 250": [9.8, 0.03, 2.0, 0.14, 1.3], "250 to 300": [1.6, 0.003, 0.0, 0.04, 2.0], "300 to 350": [3.6, 0.013, 0.3, 0.05, 8.4], "350 to 400": [8.3, 0.132, 6.4, 0.14, 55.4], "400 to 450": [8.0, 0.139, 6.1, 0.17, 16.8], "450 to 500": [10.4, 0.084, 4.5, 0.17, 13.1], "500 to 550": [1.8, 0.026, 0.2, 0.05, 1.0]}}, "dielectric_response": {"method": "Perturbation theory in r²SCAN+rVV10 by our DFT code, on one shifted k-point, with the ions' part from the harmonic modes at Γ. One soft mode can dominate that part in a cell, so these are medians over every cell.", "known_error": "These weren't checked against measurements, and defect levels in a quenched cell's gap can inflate them. In 99 chalcogenide cells the electronic constant was a median 6% above that of a method in VASP, and the static one 9%.", "electronic_dielectric_constant": 4.53, "static_dielectric_constant": 5.88, "mean_born_charges_e": {"Se": -1.05, "Si": 2.13}}, "run_times": ["r²SCAN+rVV10 relaxation, perturbation theory with a field and Allen–Feldman sums in our DFT code, 6 runs (100 atoms): 810 to 1,646 s each on 16 vCPUs (AMD EPYC)."]}